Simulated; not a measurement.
{"material": "amorphous SiO₂/largely crystalline HfO₂ with an oxide layer of Po", "family": "dipole layers between amorphous silica and largely crystalline hafnia", "design": {"dopant": "Po", "codopant": null, "share": 50}, "added_cations_1e14_per_cm2": {"Po": 7.26}, "method": "Learned potentials made this structure. NEP89 quenched the two films, and PET-MAD relaxed them, and then, with every mass set to 25 u, melted the middle of the stack at 5000 K, held it at 3200 K for 4.5 ps, cooled it to 1400 K in 9 ps and then to 100 K, and relaxed it. r²SCAN at 500 eV (PAW, Γ point, dipole correction) then relaxed it for up to 12 steps, towards 0.12 eV/Å. Atoms tagged 0 stayed where the potentials put them, and those tagged 2 moved as one body. The undoped stacks' and crystalline oxides' values were calculated beforehand in the DFT code, with the same PAW files. A threshold shift is the vacuum step of a blank, which is the same stack with a layer of HfO₂, less this stack's.", "check_against_measurements": "This method missed its check: for six elements, differences between mean shifts were 0.32 V off, where 0.25 was allowed and predicting no change gives 0.44. That supports a large change's direction, and not its size. The other quantities are unchecked. No measured shift was compared for Po.", "limits": "There is no silicon channel, gate metal or fixed charge, and the layer was put at the interface by hand. The potentials have no explicit long-range electrostatics. PET-MAD's energies favour large dipoles more than r²SCAN's do, so it probably exaggerates differences between layers. The slab's free faces can set its gap. The melt's height is fixed by an assumed volume for each oxide, which the added thickness mostly repeats.", "note": "This is one small glass. Its step scatters from glass to glass by 0.6 to 1.2 V, depending on the layer, so only the mean of many is a prediction. A state's shares are as the DFT code divides it among the atoms, and another division would give other shares.", "zero_of_the_shifts": "The blank only adds HfO₂ to HfO₂, which should shift nothing, yet its vacuum step lies 0.26 ± 0.05 V from that of the stack with no layer, for an unknown cause. So the zero of these shifts is unsure by about that much, and those from the blank were mostly more negative than the measured ones.", "threshold_shift_of_all_cells_V": {"mean": -0.785, "standard_error": 0.059, "cells": 126, "mean_from_the_stack_with_no_layer": -0.517}, "r2SCAN": {"vacuum_step_hafnia_less_silica_eV": -1.005, "slab_gap_eV": 3.159, "highest_filled_state_shares": {"O": 0.94, "Si": 0.0, "Hf": 0.04, "Po": 0.02}, "lowest_empty_state_shares": {"O": 0.49, "Si": 0.02, "Hf": 0.04, "Po": 0.46}, "threshold_shift_V": -0.923, "largest_force_left_eV_per_angstrom": 0.219, "dopants": {"Po": {"effective_coordination_number": 4.03, "oxygen_bond_angstrom": 2.098, "share_of_its_oxygens_on_Si": 0.1, "share_of_its_oxygens_on_Hf": 0.83}}, "Si_O_Si_bridges": 45, "oxygens_on_one_Si": 6, "O_O_bonds": 0}, "structure_from_the_learned_potentials": {"cell_angstrom": [10.5, 10.5, 30.0], "elements": "O O O O Si O O Si Si Si O O Si O O O O Si Si O O O O O Si Si O Si O O O O O Si Si Si O Si Si Si Si O O O O O O Si O O O O O O O O O O Si Si Si O O Si O O Si O O O Si O O O O O Hf O O Hf O O O O Hf O O O O O O O Hf O Hf O Hf O O Hf O O Hf Hf Hf Hf O Hf Hf O O Hf O O Hf O O O O O O Hf Hf O Hf O O O O O Hf Hf Hf O O Hf O Hf O O Hf O O O Po Po O O O O O O O O Po O Po O Po Po O Po O O Po O O O", "tags": "101101000001100010010001011001010111111110001101100101011110111010010001211112222122122111112211122211121112211212122121211121121212222212211222111111111111111111111111", "positions_angstrom": [[6.11, 6.865, 11.489], [8.428, 9.501, 7.582], [1.268, 2.674, 9.726], [1.826, 8.297, 12.628], [6.46, 1.243, 6.105], [4.588, 5.38, 10.068], [7.334, 5.438, 5.822], [0.918, 10.482, 6.62], [5.293, 10.36, 8.35], [8.407, 6.592, 6.281], [3.147, 2.494, 6.188], [1.747, 6.017, 13.934], [6.986, 8.213, 11.428], [2.041, 4.934, 6.159], [6.105, 4.55, 8.072], [6.341, 0.931, 7.698], [5.138, 10.481, 9.927], [0.314, 2.493, 8.432], [7.405, 8.448, 8.277], [1.768, 9.484, 10.256], [0.814, 1.424, 7.342], [8.409, 8.034, 5.45], [5.873, 8.886, 7.889], [1.662, 6.405, 10.995], [0.693, 5.272, 7.026], [5.052, 0.006, 11.534], [5.429, 1.46, 12.107], [3.574, 0.929, 6.234], [9.287, 2.164, 8.825], [5.42, 2.87, 9.956], [3.861, 0.274, 7.709], [3.548, 10.162, 12.037], [2.281, 0.068, 5.721], [0.41, 9.283, 9.399], [2.718, 8.895, 11.406], [8.828, 6.889, 13.4], [7.431, 3.237, 14.569], [0.576, 6.287, 9.786], [9.142, 1.403, 10.255], [6.822, 4.348, 13.556], [1.284, 6.754, 12.563], [7.872, 6.982, 7.773], [10.147, 10.115, 5.671], [5.003, 0.852, 5.435], [6.104, 9.416, 12.075], [10.325, 7.772, 9.714], [0.218, 3.897, 7.691], [6.372, 2.422, 11.2], [1.523, 3.692, 12.234], [9.927, 5.966, 6.255], [1.153, 6.205, 8.254], [3.789, 5.94, 12.494], [7.592, 0.254, 5.445], [9.293, 7.393, 14.902], [3.555, 4.084, 8.199], [7.584, 1.443, 10.687], [10.46, 3.664, 17.426], [6.833, 3.709, 12.047], [0.553, 3.503, 10.979], [6.264, 4.364, 6.44], [4.546, 6.489, 11.215], [9.862, 10.431, 10.003], [10.376, 4.862, 10.266], [4.898, 4.13, 9.113], [9.895, 2.36, 11.373], [6.743, 2.852, 5.991], [3.355, 4.049, 6.573], [7.815, 5.651, 13.559], [0.94, 9.397, 7.823], [4.732, 4.597, 5.885], [8.635, 9.6, 5.972], [7.47, 8.522, 9.909], [4.625, 9.568, 22.749], [5.922, 0.756, 21.145], [8.39, 0.703, 20.594], [0.43, 2.41, 14.873], [9.813, 4.293, 19.26], [7.394, 0.822, 24.509], [2.096, 9.566, 22.543], [0.854, 2.568, 24.131], [7.393, 7.824, 24.521], [5.354, 4.699, 14.104], [7.393, 4.317, 24.515], [4.95, 4.322, 24.558], [5.267, 0.942, 17.584], [4.95, 7.816, 24.56], [4.629, 2.57, 22.744], [5.996, 7.772, 20.354], [2.864, 7.812, 16.075], [8.531, 4.348, 20.958], [3.35, 4.312, 20.881], [0.831, 0.863, 17.363], [6.098, 2.569, 24.138], [9.872, 9.568, 22.752], [4.637, 4.211, 18.983], [0.819, 4.493, 20.553], [6.88, 2.443, 20.512], [4.951, 0.821, 24.56], [7.344, 6.077, 22.56], [6.097, 9.568, 24.141], [0.474, 8.586, 16.811], [0.78, 7.701, 20.613], [2.336, 9.839, 16.674], [0.848, 6.069, 24.134], [2.042, 2.71, 20.434], [2.038, 9.422, 20.392], [0.144, 2.221, 19.805], [3.51, 7.819, 23.029], [6.093, 6.07, 24.141], [3.477, 6.018, 18.819], [4.538, 9.744, 16.297], [8.757, 7.82, 23.042], [2.784, 9.211, 18.592], [7.343, 9.57, 22.556], [7.229, 6.013, 20.396], [4.627, 6.071, 22.741], [10.206, 4.322, 24.562], [3.336, 1.12, 17.134], [2.147, 7.822, 24.507], [6.012, 9.982, 18.699], [9.873, 6.072, 22.748], [2.064, 6.134, 20.333], [6.839, 9.681, 20.512], [0.11, 9.796, 19.577], [3.513, 4.32, 23.026], [2.823, 4.943, 15.933], [7.078, 9.142, 15.171], [2.1, 2.571, 22.543], [7.018, 1.472, 16.694], [2.147, 4.316, 24.5], [3.364, 4.616, 13.974], [3.515, 0.819, 23.026], [8.761, 4.321, 23.041], [10.206, 0.82, 24.56], [9.876, 2.572, 22.748], [0.852, 9.566, 24.133], [8.72, 6.002, 18.972], [8.764, 0.82, 23.038], [2.146, 0.817, 24.497], [0.765, 6.265, 18.527], [9.864, 7.762, 19.161], [2.097, 6.075, 22.547], [10.204, 7.817, 24.565], [7.349, 2.575, 22.554], [9.59, 0.874, 18.744], [9.049, 9.189, 15.926], [6.0, 5.835, 18.697], [1.945, 0.027, 14.819], [8.508, 7.886, 20.765], [8.167, 2.888, 18.875], [5.664, 7.034, 16.51], [10.178, 6.542, 12.603], [3.267, 7.824, 20.914], [5.327, 2.228, 19.164], [7.32, 3.46, 16.637], [3.855, 7.916, 10.783], [4.868, 7.587, 18.48], [2.74, 3.283, 18.647], [1.679, 2.704, 16.709], [1.371, 6.462, 16.202], [8.542, 8.768, 17.838], [1.566, 1.544, 13.48], [5.993, 4.282, 20.561], [3.147, 2.631, 14.141], [5.238, 8.314, 15.061], [5.346, 3.599, 17.057], [2.76, 0.83, 20.791], [8.186, 8.065, 12.492]]}, "structure_after_r2SCAN": {"cell_angstrom": [10.5, 10.5, 30.0], "elements": "O O O O Si O O Si Si Si O O Si O O O O Si Si O O O O O Si Si O Si O O O O O Si Si Si O Si Si Si Si O O O O O O Si O O O O O O O O O O Si Si Si O O Si O O Si O O O Si O O O O O Hf O O Hf O O O O Hf O O O O O O O Hf O Hf O Hf O O Hf O O Hf Hf Hf Hf O Hf Hf O O Hf O O Hf O O O O O O Hf Hf O Hf O O O O O Hf Hf Hf O O Hf O Hf O O Hf O O O Po Po O O O O O O O O Po O Po O Po Po O Po O O Po O O O", "tags": "101101000001100010010001011001010111111110001101100101011110111010010001211112222122122111112211122211121112211212122121211121121212222212211222111111111111111111111111", "positions_angstrom": [[6.146, 6.862, 11.478], [8.428, 9.501, 7.582], [1.3, 2.65, 9.702], [1.89, 8.24, 12.603], [6.46, 1.243, 6.105], [4.6, 5.355, 10.093], [7.334, 5.438, 5.822], [0.918, 10.482, 6.62], [5.293, 10.36, 8.35], [8.407, 6.592, 6.281], [3.147, 2.494, 6.188], [1.756, 5.871, 13.853], [7.039, 8.201, 11.422], [2.041, 4.934, 6.159], [6.105, 4.55, 8.072], [6.341, 0.931, 7.698], [5.159, 10.469, 9.928], [0.314, 2.493, 8.432], [7.405, 8.448, 8.277], [1.8, 9.487, 10.264], [0.814, 1.424, 7.342], [8.409, 8.034, 5.45], [5.873, 8.886, 7.889], [1.743, 6.372, 10.942], [0.693, 5.272, 7.026], [5.104, -0.008, 11.533], [5.483, 1.456, 12.079], [3.574, 0.929, 6.234], [9.287, 2.164, 8.825], [5.427, 2.848, 9.926], [3.861, 0.274, 7.709], [3.602, 10.129, 12.037], [2.281, 0.068, 5.721], [0.441, 9.273, 9.403], [2.767, 8.871, 11.385], [8.912, 6.818, 13.352], [7.535, 3.163, 14.432], [0.604, 6.272, 9.788], [9.186, 1.394, 10.254], [6.884, 4.278, 13.456], [1.364, 6.689, 12.517], [7.872, 6.982, 7.773], [10.147, 10.115, 5.671], [5.003, 0.852, 5.435], [6.166, 9.41, 12.078], [10.365, 7.764, 9.74], [0.218, 3.897, 7.691], [6.418, 2.396, 11.138], [1.675, 3.648, 12.178], [9.927, 5.966, 6.255], [1.153, 6.205, 8.254], [3.81, 6.021, 12.493], [7.592, 0.254, 5.445], [9.434, 7.268, 14.856], [3.555, 4.084, 8.199], [7.626, 1.397, 10.667], [10.913, 3.516, 17.29], [6.95, 3.69, 11.927], [0.632, 3.479, 10.976], [6.264, 4.364, 6.44], [4.58, 6.506, 11.196], [9.898, 10.422, 10.002], [10.432, 4.836, 10.282], [4.898, 4.13, 9.113], [9.965, 2.337, 11.371], [6.743, 2.852, 5.991], [3.355, 4.049, 6.573], [7.852, 5.614, 13.525], [0.94, 9.397, 7.823], [4.732, 4.597, 5.885], [8.635, 9.6, 5.972], [7.509, 8.518, 9.906], [5.067, 9.344, 22.578], [6.33, 0.537, 20.953], [8.801, 0.496, 20.447], [0.626, 2.262, 14.802], [10.204, 4.086, 19.104], [7.836, 0.598, 24.338], [2.538, 9.342, 22.372], [1.296, 2.344, 23.96], [7.836, 7.6, 24.349], [5.37, 4.565, 13.898], [7.836, 4.093, 24.344], [5.393, 4.098, 24.386], [5.58, 0.646, 17.461], [5.393, 7.592, 24.389], [5.072, 2.346, 22.573], [6.41, 7.568, 20.297], [3.034, 7.556, 15.954], [8.942, 4.13, 20.783], [3.763, 4.078, 20.709], [1.155, 0.646, 17.226], [6.541, 2.345, 23.967], [10.315, 9.344, 22.581], [5.03, 4.026, 18.849], [1.221, 4.279, 20.39], [7.292, 2.23, 20.346], [5.394, 0.597, 24.389], [7.787, 5.853, 22.389], [6.54, 9.344, 23.97], [0.65, 8.34, 16.83], [1.179, 7.471, 20.451], [2.605, 9.604, 16.548], [1.291, 5.845, 23.963], [2.44, 2.493, 20.273], [2.41, 9.212, 20.245], [0.546, 2.018, 19.643], [3.953, 7.594, 22.858], [6.536, 5.845, 23.97], [3.821, 5.777, 18.651], [4.757, 9.503, 16.076], [9.2, 7.596, 22.871], [3.132, 8.962, 18.427], [7.786, 9.346, 22.385], [7.637, 5.805, 20.244], [5.07, 5.847, 22.57], [10.648, 4.098, 24.391], [3.667, 0.878, 17.025], [2.589, 7.598, 24.336], [6.246, 9.674, 18.579], [10.316, 5.848, 22.577], [2.458, 5.9, 20.184], [7.261, 9.455, 20.356], [0.499, 9.604, 19.461], [3.956, 4.096, 22.855], [2.929, 4.664, 15.743], [7.314, 9.026, 15.204], [2.543, 2.347, 22.372], [7.285, 1.26, 16.516], [2.59, 4.092, 24.329], [3.359, 4.462, 13.75], [3.958, 0.595, 22.855], [9.204, 4.097, 22.87], [10.649, 0.596, 24.389], [10.319, 2.348, 22.577], [1.295, 9.342, 23.962], [9.119, 5.807, 18.792], [9.206, 0.596, 22.867], [2.589, 0.593, 24.326], [1.168, 6.059, 18.359], [10.271, 7.581, 18.995], [2.54, 5.851, 22.376], [10.647, 7.593, 24.393], [7.792, 2.35, 22.383], [9.996, 0.674, 18.616], [9.275, 9.04, 15.904], [6.362, 5.667, 18.63], [2.115, -0.145, 14.726], [8.935, 7.675, 20.601], [8.569, 2.675, 18.686], [5.926, 6.872, 16.495], [10.242, 6.51, 12.51], [3.695, 7.611, 20.701], [5.756, 2.018, 18.942], [7.605, 3.236, 16.487], [3.902, 7.92, 10.721], [5.179, 7.415, 18.489], [3.124, 3.059, 18.469], [2.064, 2.495, 16.569], [1.558, 6.226, 16.168], [8.792, 8.686, 17.84], [1.698, 1.355, 13.421], [6.402, 4.045, 20.423], [3.3, 2.444, 13.978], [5.566, 8.047, 14.981], [5.695, 3.561, 16.896], [3.147, 0.608, 20.588], [8.23, 8.02, 12.497]]}, "run_times": ["melt and quench of 2 cells with the learned potential PET-MAD, 64 runs (168 atoms): 2,073 to 5,626 s each on 4 vCPUs (AMD EPYC, Intel Xeon).", "r²SCAN relaxation, 128 runs (168 atoms): 518 to 2,267 s each on 16 vCPUs (AMD EPYC, Intel Xeon).", "HSE06 single point, 4 runs (168 atoms): 678 to 897 s each on 16 vCPUs (AMD EPYC)."]}